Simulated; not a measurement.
{"formula": "Mg2Pb", "space_group": "Fm-3m", "property": "relaxed structure and ground state", "method": {"name": "r²SCAN", "program": "dft", "spin_orbit_shift_from": {"band gap": "r²SCAN+SOC", "formation energy": "r²SCAN+SOC"}, "in_general": "The crystal is relaxed with density functional theory in a plane-wave PAW code, using r²SCAN, a meta-GGA functional, with spin. DFT starts from a learned potential's guess (PET-MAD or PET-OMat) where that lies near the starting structure, and from the starting structure too where the guess goes far. A few collinear magnetic orders are tried wherever a moment survives, and the relaxation keeps the starting symmetry unless such an order lowers it. All this is at 0 K, for perfectly ordered crystals, without zero-point energy, spin–orbit coupling, a Hubbard U or long-range dispersion forces."}, "structure": {"cell": {"a": 6.828}, "sites": [["Mg", "8c", 0.25, 0.25, 0.25], ["Pb", "4a", 0, 0, 0]], "relaxed_in": "r²SCAN", "starting_structure": "a measured one from the Crystallography Open Database", "before_relaxation": {"space_group": "Fm-3m", "cell": {"a": 6.815}, "sites": [["Mg", "8c", 0.25, 0.25, 0.25], ["Pb", "4a", 0, 0, 0]]}}, "values": {"volume_Å3_per_atom": 26.53, "density_g_per_cm3": 5.34, "formation_energy_eV_per_atom": -0.173, "cohesive_energy_eV_per_atom": 2.25, "band_gap_eV": 0.26, "least_direct_gap_eV": 0.67, "formation_energy_with_spin_orbit_eV_per_atom": -0.19, "band_gap_with_spin_orbit_eV": 0.0, "magnetic_order": "none"}, "measured": ["Measured at an unlisted temperature: a = 6.815 Å (Fässler and Kronseder, Zeitschrift für Kristallographie - New Crystal Structures 214, 438, 1999; COD 8101623). The relaxed volume is 0.6% larger."], "notes_on_the_results": {"notes": ["Relaxed Mg₂Pb: space group Fm-3m, 3 atoms in the primitive cell, 26.53 Å³ per atom, 5.34 g/cm³", "Neighbours: Mg has 4 Pb at 2.96 Å and 6 Mg at 3.41 Å. Pb has 8 Mg at 2.96 Å [cube].", "Formation energy: −0.173 eV per atom, from hcp Mg (space group P6_3/mmc) and fcc Pb (space group Fm-3m).", "Magnetism: no moments survive from a start with parallel spins.", "Band gap (r²SCAN): 0.26 eV, indirect, from Γ to X. The least direct gap is 0.67 eV, at Γ.", "Band gap in r²SCAN, with spin–orbit coupling: none, as the valence and conduction bands overlap by at least 0.20 eV. Without it the gap is 0.26 eV.", "In r²SCAN the coupling lowers the formation energy by 0.017 eV per atom, to −0.190."]}, "run_times": {"this_calculation": ["r²SCAN single point, 5 runs (3 atoms): from 3 s (5×5×5 k-mesh, light settings) to 9 s (5×5×5 k-mesh, spin-polarised) on 4 vCPUs (Intel Xeon), summing to 30 s.", "r²SCAN relaxation (3 atoms, 6×6×6 k-mesh, 3 steps): 11 s on 4 vCPUs (Intel Xeon).", "r²SCAN single point with band energies, 4 runs (3 atoms, 7×7×7 k-mesh): from 6 s (bands at 26 k-points) to 7 s (bands at 15 k-points) on 4 vCPUs (Intel Xeon), summing to 27 s.", "r²SCAN+SOC single point with band energies (3 atoms, 5×5×5 k-mesh, bands at 7 k-points): 10 s on 4 vCPUs (Intel Xeon).", "Together these used 5.2 vCPU-minutes."]}}